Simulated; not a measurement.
{"formula": "Fe2SiO4", "space_group": "Pnma", "property": "the elastic constants, and the bulk, shear and Young's moduli, in a hybrid", "method": {"name": "small strains in a hybrid, starting from the crystal as relaxed in r²SCAN0", "program": "dft", "run_in": "r²SCAN0", "as_run": ["The DFT code strained the relaxed crystal in r²SCAN0. Its stresses aren't corrected for its coarse k-mesh, since r²SCAN may not hold this insulator's state."], "in_general": "The crystal is strained slightly along each independent direction, in the hybrid that relaxed it and its own magnetic order. Each cell's atoms are relaxed on a coarse k-mesh, and r²SCAN's change of stress on a fine one corrects for that, except in a magnetic or correlated insulator, or where a strain nearly closes r²SCAN's gap. The moduli are Hill's means at 0 K. The DFT code relaxes the crystal and each strained cell's atoms, and gives the stresses. Our own scripts combine them and fit the constants."}, "caution": "Some of these results are doubtful; see the notes after them.", "structure": {"cell": {"a": 10.411, "b": 6.057, "c": 4.801}, "sites": [["Fe", "4a", 0, 0, 0], ["Fe", "4c", 0.2199, 0.25, 0.4851], ["Si", "4c", 0.4026, 0.25, 0.9308], ["O", "4c", 0.0464, 0.25, 0.709], ["O", "4c", 0.4093, 0.25, 0.2674], ["O", "8d", 0.166, 0.5362, 0.2908]], "relaxed_in": "r²SCAN0", "starting_structure": "a measured one from the Crystallography Open Database"}, "values": {"bulk_modulus_in_GPa": 148, "shear_modulus_in_GPa": 54, "Young's_modulus_in_GPa": 143}, "notes_on_the_results": {"notes": ["The DFT code strained the relaxed crystal in r²SCAN0. Its stresses aren't corrected for its coarse k-mesh, since r²SCAN may not hold this insulator's state.", "Elastic constants in GPa (atoms relaxed under strains of about 1%, x along a and y in the plane of a and b): C₁₁ = 184, C₁₂ = 103, C₁₃ = 103, C₂₂ = 265, C₂₃ = 106, C₃₃ = 288, C₄₄ = 50.6, C₅₅ = 63.9, C₆₆ = 29.3.", "A polycrystal, by Hill's mean: bulk modulus 148 GPa, shear modulus 53.6 GPa, Young's modulus 143 GPa, Poisson's ratio 0.34."]}, "run_times": {"this_calculation": ["r²SCAN0 relaxation in a fixed cell for the elastic constants, 7 runs (28 atoms, 32 k-points, spin-polarised): from 24 min (4 steps) to 1.9 h (8 steps) on 16 vCPUs, summing to 10 h."]}}